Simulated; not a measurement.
{"formula": "BaRhPdBi2", "space_group": "P2_1/m", "property": "plasma frequency and Fermi velocity", "method": {"name": "r²SCAN+rVV10", "program": "The DFT code and BoltzTraP2 26.3.1", "known_error": "In our tests on 28 metals, its plasma frequencies missed the measured ones by 13% in the median and were mostly too high, most of all in the magnets Fe and FeSn, at 1.7 and 2.6 times the measured."}, "notes": ["BoltzTraP2 interpolated the bands from 1630 irreducible k-points. The sums over the Fermi surface are at 300 K, without spin–orbit coupling. The plasma frequency is Drude's, unscreened. All electrons are taken to have one mean free path λ, which isn't calculated. Correlations that make electrons heavier are left out."], "structure": {"cell": {"a": 4.92, "b": 4.872, "c": 10.545, "beta": 91.39}, "sites": [["Ba", "2e", 0.24, 0.25, 0.2451], ["Rh", "2e", 0.2571, 0.25, 0.6184], ["Pd", "2e", 0.8034, 0.25, 0.0012], ["Bi", "2e", 0.2861, 0.25, 0.8748], ["Bi", "2e", 0.7516, 0.25, 0.5006]], "relaxed_in": "r²SCAN+rVV10", "starting_structure": "a calculated one, made by putting other elements into a structure from the Materials Project or the Crystallography Open Database and relaxing it with the learned potential PET-OMat"}, "values": {"plasma_frequency_eV": 3.88, "rms_fermi_velocity_1e5_m_per_s": 4.92, "resistivity_times_mean_free_path_1e-16_ohm_m2": 17.0, "lowest_plasma_frequency_eV": 2.74, "highest_plasma_frequency_eV": 4.34, "resistivity_times_mean_free_path_along_best_axis_1e-16_ohm_m2": 13.5, "resistivity_times_mean_free_path_along_worst_axis_1e-16_ohm_m2": 34.3}, "ground_state": {"method": "r²SCAN+rVV10", "program": "dft", "energy_above_hull_meV_per_atom": 0, "magnetic_order": "none"}, "notes_on_the_results": {"notes": ["The plasma frequency is 4.34 eV along b, 4.34 along a and 2.74 along c, with a root mean square of 3.88. On their own k-mesh, these sums have 0.60 states per eV and atom at the Fermi level.", "The resistivity times λ is 13.5 × 10⁻¹⁶ Ω m² along a, 13.8 along b and 34.3 along c, with a harmonic mean of 17.0."]}, "run_times": {"this_property": ["r²SCAN+rVV10 single point with band energies, 8 runs (10 atoms, 180 k-points): from 13 s (bands at 88 k-points) to 31 s (bands at 320 k-points) on 16 vCPUs (AMD EPYC), summing to 3.1 min.", "BoltzTraP2, band interpolation and Boltzmann transport, 4 runs (10 atoms, 7 bands): from 4 s (88 irreducible k-points) to 12 s (1,630 irreducible k-points) on 4 vCPUs (AMD EPYC), summing to 26 s.", "Together these used 51 vCPU-minutes."]}}